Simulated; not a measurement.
{"formula": "Y3Co2Si7", "space_group": "Cmmm", "property": "orbital make-up of the electronic states", "method": {"name": "r²SCAN, with Löwdin's projections of the states", "program": "our DFT code", "known_error": "In our tests on 61 crystals, our DFT code and VASP agreed within 0.05 eV on a centre and 1 point on a share nine times in ten, but another choice of orbitals often changes a share by 10 to 60% of itself, and typically moves a centre by 0.1 eV, or by 0.3 for an early metal's d and 0.7 for a metal's p."}, "notes": ["Our DFT code projects the states on free atoms' orbitals, made orthogonal by Löwdin's method, and our own script averages over energy, so counts and shares are approximate.", "A shell's centre is the mean energy of the middle 80% of its filled states, over all its element's atoms, and its marks are the means around their 10% and 90% points. Its count includes its share of the bonds, so a formally empty shell has one too.", "Energies are from the Fermi level, and states are counted down to −12 eV, or −17 for Y 4d and Si 3p. A shell may have gaps between its marks, so its centre is a mean and needn't be a level. Weight in a distant band can pull a mark far out, and the centre too.", "Densities of states are of both spins, and are converged to about 5%, except beside narrow peaks and in dips. Those at the Fermi level are averaged over about 0.1 eV, so beside a steep edge they take in its tail.", "The rest of the states lies in shells that aren't named, such as most elements' outer s, or in no orbital, as between the atoms. Most metals' empty p shells aren't projected on, so their neighbours' counts and shares take in part of that weight.", "The d shell of Y is wide enough to take in part of the neighbours' states, so its weight in the filled states and at the Fermi level can be too high.", "The remaining notes are on the crystal's structure and ground state.", "r²SCAN puts the magnetic metals Cr, Fe and Co too low in energy beside many of their compounds, so one that has been made can seem unstable, most of all where that element is among its competing phases."], "structure": {"cell": {"a": 3.986, "b": 24.469, "c": 4.05}, "sites": [["Y", "2a", 0, 0, 0], ["Y", "4j", 0, 0.3155, 0.5], ["Co", "4i", 0, 0.1284, 0], ["Si", "2c", 0.5, 0, 0.5], ["Si", "4i", 0, 0.221, 0], ["Si", "4i", 0, 0.4106, 0], ["Si", "4j", 0, 0.0894, 0.5]], "relaxed_in": "r²SCAN", "starting_structure": "a calculated one from the Alexandria database"}, "values": {"filled_shells": {"Y 4d": {"electrons_per_atom": 2.4, "centre_eV": -3.14, "lower_mark_eV": -8.4, "upper_mark_eV": -0.5}, "Co 3d": {"electrons_per_atom": 8.1, "centre_eV": -2.29, "lower_mark_eV": -4.1, "upper_mark_eV": -0.8}, "Si 3p": {"electrons_per_atom": 2.7, "centre_eV": -3.67, "lower_mark_eV": -7.9, "upper_mark_eV": -1.0}}, "states_at_the_fermi_level_per_eV_per_atom": 0.46, "mean_states_per_eV_per_atom_in_ranges_from_the_fermi_level": {"−1.5 to 0 eV": 0.53, "−0.3 to 0 eV": 0.5, "0 to 0.3 eV": 0.39, "0 to 1.5 eV": 0.29}, "shares_at_the_fermi_level_percent": {"Si 3p": 33, "Co 3d": 27, "Y 4d": 27, "the rest": 13}, "states_at_the_fermi_level_per_eV_per_atom_of_its_element": {"Y 4d": 0.5, "Co 3d": 0.76, "Si 3p": 0.26}}, "ground_state": {"method": "r²SCAN", "program": "our DFT code", "energy_above_hull_meV_per_atom": 47, "magnetic_order": "none"}, "notes_on_the_results": {"notes": ["Within 1.5 eV of the Fermi level the density of states, per eV and atom and averaged over about 0.1 eV, is highest (0.66) at −1.25 eV. Within 1.5 eV of the Fermi level it is lowest (0.23) at +1.25 eV."]}, "run_times": {"this_property": ["Our DFT code, r²SCAN single point with density of states (12 atoms, 9×9×9 k-mesh, 4,624-point k-mesh for the density of states): 63 s on 16 vCPUs (AMD EPYC)."]}}